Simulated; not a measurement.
{"formula": "LiMnAsO4", "space_group": "Pnma", "property": "Bader charges", "method": {"name": "r²SCAN+U (U = 1.7 eV on Mn), with Bader's analysis of the density", "program": "our DFT code", "known_error": "In our tests on over 100 crystals, our DFT code's and VASP's mean charges of an element differed by 0.01 e in the median, and by about 0.3 e at most, in perchlorates, where our DFT code's match a calculation with all the electrons."}, "notes": ["A Bader charge is not an oxidation state: in a salt it's usually smaller, and in an alloy it also counts how the atoms share the space.", "Our own script averages the atoms' charges, and gives any maximum of the density on a bond between two like atoms of a non-metal or metalloid to those atoms.", "The remaining notes are on the crystal's structure and ground state.", "In our tests on oxides of divalent Mn or Ni, the gap in r²SCAN with a U was mostly too narrow, by up to 1.8 eV.", "r²SCAN+U can choose the wrong magnetic order, or give one to a crystal that really has none."], "values": {"mean_charges_e": {"Li": 0.91, "Mn": 1.59, "As": 2.77, "O": -1.32}, "mean_basin_volumes_Å3": {"Li": 3.2, "Mn": 10.4, "As": 7.7, "O": 15.0}}, "structure": {"cell": {"a": 10.734, "b": 6.164, "c": 4.916}, "sites": [["Li", "4a", 0, 0, 0], ["Mn", "4c", 0.2229, 0.25, 0.484], ["As", "4c", 0.41, 0.25, 0.9249], ["O", "4c", 0.0538, 0.25, 0.7169], ["O", "4c", 0.407, 0.25, 0.2657], ["O", "8d", 0.1639, 0.5358, 0.2753]], "relaxed_in": "r²SCAN+U (U = 1.7 eV on Mn)", "starting_structure": "a calculated one from the Materials Project"}, "ground_state": {"method": "r²SCAN+U", "program": "our DFT code", "energy_above_hull_meV_per_atom": 0, "magnetic_order": "antiferromagnetic"}, "run_times": {"this_property": ["Our DFT code, r²SCAN+U single point with Bader charges (28 atoms, 120 k-points, spin-polarised): 59 s on 16 vCPUs (AMD EPYC)."]}}